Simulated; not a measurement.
{"formula": "La2Zr2O7", "space_group": "Fd-3m", "property": "point defect", "of": {"defect": "Zr on La's site"}, "method": {"name": "r²SCAN supercell at one k-point, searched from several starting structures in PBEsol, relaxed in VASP, given its energies by single points in our DFT code, corrected for its size, and set against HSE06's band edges", "program": "VASP 6.6.1 for the supercells' structures, with our DFT code for their energies, our DFT code for the band edges and the permittivity, and pydefect 0.10.1 for the correction", "known_error": "This sort of defect wasn't checked systematically, but donors' levels deeper than 0.1 eV were 0.4 eV from measured ones on average, and anion vacancies' 0.6 eV; formation energies were 0.5 eV off for Schottky and Frenkel pairs, nearly all in halides, and a like calculation of neutral oxygen vacancies was 0.8 eV off. All those tests but the oxygen vacancies' had VASP's energies for the supercells, and not our DFT code's. The cells weren't relaxed again in our DFT code, which would usually change the energies only slightly. A capture's relaxation and emission peak are more sensitive to that."}, "notes": ["Where Zr has a partly filled d or f shell, its levels are less sure, since r²SCAN misplaces such a shell.", "The remaining notes are on the crystal's structure and ground state.", "The gap in r²SCAN is typically 20 to 30% too narrow, by our tests."], "caution": "Some of these results are doubtful; see the notes after them.", "structure": {"origin_choice": 2, "cell": {"a": 10.814}, "sites": [["La", "16c", 0, 0, 0], ["Zr", "16d", 0.5, 0.5, 0.5], ["O", "8a", 0.125, 0.125, 0.125], ["O", "48f", 0.4184, 0.125, 0.125]], "relaxed_in": "r²SCAN", "starting_structure": "a measured one from the Crystallography Open Database"}, "values": {"host_band_gap_eV": 5.6, "stable_charges": [1, -1, -3], "further_charges_may_be_stable": true, "transition_levels": [{"charges": "+1/-1", "above_valence_band_eV": 4.44, "below_conduction_band_eV": 1.16}, {"charges": "-1/-3", "above_valence_band_eV": 4.66, "below_conduction_band_eV": 0.94}], "formation_energy_with_fermi_level_at_valence_band_top_eV": {"+1": -3.45, "-1": 5.43, "-2": 10.3, "-3": 14.75}, "formation_energy_with_fermi_level_in_mid_gap_eV": -0.65, "growth_for_these_energies": {"favours_the_defect": "most", "chemical_potentials_from_elements_at_0_K_eV": {"Zr": -0.4, "La": -1.55}, "in_equilibrium_with": ["solid ZrO₂ from the Materials Project", "solid ZrO (structure by analogy)"]}, "opposite_growth": {"chemical_potentials_from_elements_at_0_K_eV": {"Zr": -9.5, "La": -7.56}, "in_equilibrium_with": ["O₂ gas at 1000 K and 1 bar", "solid La₂O₃ from the Materials Project"], "adds_to_formation_energy_eV": 3.1}, "capture_of_a_carrier": {"charge_before": -3, "captures": "hole", "zero_phonon_line_eV": 4.44, "relaxation_energy_eV": 0.91, "mean_phonon_energy_meV": 40, "huang_rhys_factor": null, "classical_barrier_to_nonradiative_capture_eV": null, "emission_peak_if_radiative_eV": 3.53, "emission_width_at_300_K_eV": 0.56}}, "ground_state": {"method": "r²SCAN", "program": "our DFT code", "energy_above_hull_meV_per_atom": 0, "magnetic_order": "none"}, "notes_on_the_results": {"notes": ["Charges from +1 to −3 were calculated, in a supercell of 88 atoms whose images lie 10.8 Å apart. There, at one mean-value k-point, away from Γ, VASP relaxed 17 defect structures with PBEsol, and then, with r²SCAN, the best at each charge that the defect held. A relaxation stops, often at its first step in the second functional, once it is predicted to gain under 4 meV more in the first or 8 meV in the second, and that gain is counted. One that runs out of steps may have up to 50 meV left. The size correction (after Kumagai and Oba) uses a static permittivity of 30.", "Aligned by the mean electrostatic potential, HSE06's valence-band top lies 0.73 eV below r²SCAN's, and its conduction-band bottom 0.32 eV above r²SCAN's, whose gap is 4.55 eV with the supercell's settings. Unless it is said below, a deep level stays put while those edges move, so its depth changes by that edge's shift.", "The formation energies and levels are from single points in our DFT code with r²SCAN, at the same k-point, on the structures that VASP relaxed: the perfect cell's and the defect's at charges of +1, 0, −1, −2 and −3. The elements' energies are our DFT code's too, as the chemical potentials are. The structures, the spins, the orbitals that decide which states count, the trapped electron's binding and the relaxation that follows a capture are VASP's. So are r²SCAN's own gap and band edges above, and the energy by which the perfect crystal traps a carrier, which therefore compares only roughly with the energies here.", "The level (+1/−1) is where those two charges cross, but the charge 0 may be stable between them, since the search for a trapped electron found only one that has at most a quarter of its orbital on any one atom, and whose depth this method can't give. Such a carrier can still be a small polaron that one atom shares with its neighbours. By r²SCAN or r²SCAN+rVV10, with the self-interaction taken out, most that we examined had over two thirds of their orbital on seven atoms. The charge of −1 may not be stable at all, since the state at a charge of 0 may lie lower. The level (−1/−3) takes more than one electron at once (negative U), and there the charge −2 lies 0.21 eV higher.", "At a charge of +1, it has 5 O at 2.03 to 2.14 Å, where La had 8 O at 2.34 to 2.64 Å (of which 3 O are now 3.19 to 3.53 Å away), and lies 0.7 Å off the site. At a charge of −1, it has 5 O at 2.02 to 2.13 Å, where La had 8 O at 2.34 to 2.64 Å (of which 3 O are now 3.01 to 3.48 Å away), and lies 0.6 Å off the site. At a charge of −3, it has 5 O at 2.00 to 2.10 Å, where La had 8 O at 2.34 to 2.64 Å (of which 3 O are now 3.13 to 3.46 Å away), and lies 0.6 Å off the site.", "At a charge of −3 the defect can capture a hole from the valence-band top, which frees 4.44 eV. The atoms then move, by 2.3 amu^½ Å in mass-weighted distance, and give 0.91 eV to phonons, so the emission peaks at 3.53 eV. Of that relaxation, 0.23 eV is the correction for the cell's size, mostly for the ions' polarisation beyond it. The motion and its forces are only those within the cell. By the forces that set off that motion, the phonons' mean energy is 40 meV. That makes the band 0.45 eV wide at half its height in the cold, and 0.56 eV at 300 K. The classical barrier to capture and the Huang–Rhys factor are too sensitive to the small forces that were left on the initial structure to be given. Any error in HSE06's gap passes into these energies. This capture is at the level (−2/−3), 4.44 eV above the valence-band top and 1.16 eV below the conduction-band bottom. That isn't among the levels above, since the state at a charge of −2 misses being stable by 0.21 eV where it comes nearest. In that state, with one unpaired electron and 69% of the atoms' spin on four Zr, it has 5 O at 2.01 to 2.12 Å, where La had 8 O at 2.34 to 2.64 Å (of which 3 O are now 3.15 to 3.47 Å away), and lies 0.7 Å off the site. Stiff modes rule the phonons' mean energy, so a Huang–Rhys factor made from it would be a lower bound. The hole is taken from its band's edge, though by this method it first traps itself in this crystal, by 0.59 eV, which would lower the zero-phonon line by as much. In our tests in GaN, this method's emission peaks were 0.15 to 0.9 eV too low.", "These further numbers aren't settled. A state at a charge of 0 isn't counted, since a carrier might trap itself more deeply. If it is counted, then by r²SCAN's own states, at +1, 0, −1, −2 and −3, the metastable (+1/0) lies 0.97 eV below the conduction-band bottom. At a charge of 0 the search for a trapped electron found one that is bound by 1.01 eV, but only 18% of it lies on its leading atom. The distortion that traps the electron costs 1.31 eV, so that its light would peak at 3.28 eV.", "O₂ is taken as no richer than at 1000 K and 1 bar, and all else is at 0 K. With the Fermi level less than 3.45 eV above the valence-band top, or less than 0.69 eV below the conduction-band bottom, its energy is below zero, so it would form until it had pushed the Fermi level back.", "By this method, the last electron at a charge of −3 is bound hardly more deeply, if at all, than one that traps itself in the perfect crystal, which gains perhaps 0.85 eV with its self-interaction avoided. So it may belong or pass to the host, and that charge may not be stable. Places off the site weren't searched at a charge of +1, and so small an ion may lie lower at one. Only the nearest neighbours are listed, so longer bonds may be left out. HSE06 often makes so wide a gap too narrow, by a few tenths of an eV or, in the widest, by over 2 eV, so levels may lie further from one edge or both than is given, and one just inside the true gap may be missed. The edges' error also passes into the formation energies of charged states, and of those with a shallow or localised carrier.", "The remaining notes are on the crystal's structure and ground state.", "Learned potentials relaxed some other structures of this formula and put them higher, and DFT didn't calculate them, so one may still be lower."]}, "run_times": {"this_property": ["Our DFT code, r²SCAN single point, 7 runs: from 5 s (22 atoms, 3×3×3 k-mesh) to 69 s (88 atoms, 1 k-point) on 4 vCPUs, summing to 4.9 min.", "Our DFT code, HSE06 single point (22 atoms, 16 k-points): 23 s on 16 vCPUs (AMD EPYC).", "Our DFT code, r²SCAN single point with band energies (22 atoms, 4×4×4 k-mesh, bands at 4 k-points): 12 s on 4 vCPUs (AMD EPYC).", "Our DFT code, r²SCAN DFPT Γ-point phonons, permittivity and Born charges with their ground state (22 atoms, 3×3×3 k-mesh, further k-points of its own for the field's response): 35 s on 16 vCPUs (AMD EPYC).", "pydefect, finite-size charge corrections, 26 runs: 2 to 4 s each on 4 vCPUs, summing to 76 s.", "Its runs, timed or not, include those on the perfect crystal, and any on an element, but not those behind its hull of competing phases."]}}